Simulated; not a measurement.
{"property": "capture of carriers at a defect's level", "host": "anatase TiO₂", "formula": "TiO2", "space_group": "I4_1/amd", "defect": "Mn on a site of Ti", "symbol": "Mn_Ti", "level": "(0/-1)", "series": ["Capture at the levels of Mn_Ti in anatase TiO₂", "Capture at the (0/-1) level of Mn_Ti in anatase TiO₂, alone and with a neighbouring defect", "Capture at the (0/-1) level of defects on a site of Ti in anatase TiO₂", "Capture at the (0/-1) level of Mn on a cation's site, in several hosts"], "method": "Every value is calculated by DFT, and not measured, in our plane-wave PAW DFT code. Each is under its method's name: the screened hybrid HSE06; DD-r²SCAN, which is r²SCAN with a share of 1/ε∞ = 0.166 of unscreened exact exchange; the middle-range hybrid HISS; or plain r²SCAN, whose gap is too narrow. The cell has 162 sites, on r²SCAN's lattice, with one mean-value k-point and smooth cutoffs centred on 510 eV (HSE06 and HISS) and 540 eV (DD-r²SCAN and r²SCAN). Each charge's start came from a search of many sites, shapes and spins in r²SCAN and HSE06. HSE06 relaxed those starts. To find two states that a downhill path joins, one charge's structure is then given the other charge and relaxed. Each method relaxed both states at those spins, and followed each along the line through the minima, with closed shells kept unpolarised. Lower electronic states were searched for at both minima's structures, and not at the other points. The points take a looser SCF tolerance than the default, which moved a test's energy by under 0.2 meV. Where the carrier leaves its orbital on the defect, the difference of the two curves is extended as a straight line. Levels have Kumagai and Oba's correction (Phys. Rev. B 89, 195205), and count from that method's own band edges. The ions beyond the cell are added, as a second vibration that a point charge displaces, to the relaxation energies, Huang–Rhys factors, light, barriers and cross-sections. Cross-sections follow Alkauskas, Yan and Van de Walle (Phys. Rev. B 90, 075202), on each method's anharmonic curves. All take HSE06's electron–phonon coupling with the bands within 26 meV of the edge, uncorrected for the cell's charge, and a point charge's Sommerfeld factor at HSE06's harmonic mean mass. That analysis is by our own code. There is no spin–orbit coupling, dispersion term, vibrational entropy or narrowing of the gap by vibrations.", "lab_check": {"result": "This kind missed most of the marks that were set before it was compared with measurements. Only its levels passed. The figures are HSE06's, mostly for Si, Ge and GaN, and no gate oxide or silicon nitride was checked.", "levels": "Passed in HSE06 and DD-r²SCAN, and missed in the other two. 55 of 57 were found, and missed by 0.13 eV on average (10% of the gap), and by up to 0.67. DD-r²SCAN's missed by 0.13, HISS's by 0.18 and r²SCAN's by 0.28. Differences within a host missed by 0.14 eV, which is 90% of their mean size, though those over 0.2 eV had the right sign in 93% of pairs. The only three in oxides (Ga₂O₃ and ZnO) were all about 0.4 eV too shallow (34 to 71% of their depth). HSE06's gaps of GaN and AlN are 8% too narrow, and the other hybrids' 5 to 16% too wide. Oxides' gaps may be further off.", "relaxation_energies": "Missed. 20 were too large by 0.17 eV on average (53% of the measured mean), as an offset and not a factor, and the other hybrids' were larger still. In GaN about 0.07 eV of that comes from how the measured ones are defined. Changes within a host were good to 28%, and those over 0.1 eV had the right sign in 96% of pairs. Ten phonon energies were 37% too low, largely as they leave out the ions beyond the cell.", "light": "Missed. All 16 energies were too low, by 0.45 eV on average (17%; DD-r²SCAN's missed by 12% and HISS's by 11%) and by up to 1.3 in ZnO, though changes over 0.2 eV within a host all had the right sign. Ten widths in GaN were within 11% on average, but their order was unreliable.", "cross_sections": "Missed badly. 30 of 44 got a value. The 16 that release under three times their relaxation energy were off by a median factor of 10, and by up to 10⁵. The other 14 were off by a median factor of about 6,000, and by up to 10¹⁰ or more, nearly all too low, as were all 7 at attractive centres.", "barriers": "Missed. The cross-sections' own had a value for only 11, which missed by 0.02 eV on average, or as much as their size. Of the 16 classical barriers on the curves, 8 were under 0.1 eV, and the rest were 0.12 to 2.3 eV. So a high barrier or a small cross-section here doesn't show that the real capture is slow."}, "known_error": "A random sample, of 69 levels of 25 defects, was repeated in HSE06 in a cell about twice as large, at one k-point. In gaps over 2 eV the levels moved by 0.3% of the gap on average, the relaxation energies by 1.5% of their mean and the barriers by 5% of theirs. In narrower gaps those were 1.3%, 7% and 27%, the last mostly in a few cases. Cross-sections typically moved under twofold, but at worst by over 10⁵ (in Ge). By the later, fuller set of those repeats, about one in nine distances between the minima, and one in seven Huang–Rhys factors, moved by 10% or more. Searching 26 crossings in all coordinates changed their barriers by about 20% of their mean, and lowered 5 by over 0.1 eV. In a small cell, VASP's HSE06 repeated 172 sums of the two relaxation energies to 0.3% of their mean in the wider gaps, and to 0.5% in the narrower. In one more it ended in another electronic state, and was 55% higher. A barrier that rests on an extended curve is rough. Searching 47 defects again, with three times the random moves, found a state that was over 0.1 eV lower at 5 of their 154 stable charges (3%), all in oxides.", "definitions": "Q is the mass-weighted distance along the straight line from the higher charge's minimum (x = 0) to the lower's (x = 1). A charge's relaxation energy is its energy at the other's structure above its own minimum. Its phonon energy is from the cell's curvature along Q about that minimum, and its Huang–Rhys factor counts the phonons in its relaxation. A barrier on the curves is the least classical energy at which the two states meet, with the carrier at its band's edge. Tunnelling or a crossing off the line can make a real activation energy far lower, and a repulsive centre's field adds to it. Marcus's is (released − λ)²/4λ, for the mean relaxation energy λ, where the two are within twofold. A capture is inverted if it releases more than the final charge's relaxation energy. Light's energies are vertical ones, between the level and that band's edge. They're given where they lie in the gap and both charges keep the carrier on the defect, and don't show that it glows. A width is at half height, for a Gaussian. It takes one vibration along the line for all those in the cell, and so is narrower than they would give wherever soft and stiff ones both take part. A cross-section is for direct capture by many phonons alone, into one final structure, and is the coefficient over √(3kT/m), with the density-of-states mass. It leaves out capture through excited or hydrogen-like states, other vibrations, Auger capture and light, so a real one can be far larger. The carrier is taken to be in its band, though many oxides trap holes by themselves. A host's atom between the sites, with an empty site beside it, has sometimes just swung aside by about 1 Å, with its bonds whole. A small v is a vacancy.", "notes_with_values_in_HSE06_unless_they_name_another_method": ["In this host HSE06 traps a hole with no defect, about 0.51 eV from its band's edge. So a defect binds one only by as much as its level is deeper than that."], "band_gap_eV": {"HSE06": 3.68, "DD-r²SCAN": 3.97, "HISS": 4.47, "r²SCAN": 2.52}, "level_above_valence_band_eV": {"HSE06": 2.29, "DD-r²SCAN": 2.48, "HISS": 2.48, "r²SCAN": 2.13}, "distance_between_the_minima_u½Å": {"HSE06": 1.65, "DD-r²SCAN": 1.57, "HISS": 1.72, "r²SCAN": 1.41}, "longest_move_of_an_atom_Å": {"HSE06": 0.15, "DD-r²SCAN": 0.13, "HISS": 0.16, "r²SCAN": 0.11}, "part_of_each_relaxation_energy_from_ions_beyond_the_cell_eV": 0.24, "states": [{"charge": 0, "net_spin_μB": 3, "structure_in_HSE06": "One Mn lies on a 6-fold site of Ti, with 6 O at 1.89 to 1.90 Å.", "relaxation_energy_eV": {"HSE06": 1.11, "DD-r²SCAN": 1.09, "HISS": 1.24, "r²SCAN": 0.89}, "phonon_energy_meV": {"HSE06": 53, "DD-r²SCAN": 55, "HISS": 56, "r²SCAN": 53}, "Huang_Rhys_factor": {"HSE06": 19.0, "DD-r²SCAN": 18.0, "HISS": 20.0, "r²SCAN": 14.0}}, {"charge": -1, "net_spin_μB": 4, "structure_in_HSE06": "One Mn lies on a 6-fold site of Ti, with 6 O at 1.89 to 2.05 Å.", "relaxation_is_a_rough_one_from_an_extended_curve_in": "r²SCAN", "relaxation_energy_eV": {"HSE06": 1.13, "DD-r²SCAN": 1.11, "HISS": 1.29, "r²SCAN": 0.82}, "phonon_energy_meV": {"HSE06": 52, "DD-r²SCAN": 54, "HISS": 54, "r²SCAN": 50}, "Huang_Rhys_factor": {"HSE06": 19.0, "DD-r²SCAN": 18.0, "HISS": 22.0, "r²SCAN": 14.0}}], "electron_capture": {"reaction": "Mn_Ti(0) + e⁻ → Mn_Ti(-1)", "centre": "neutral", "energy_released_eV": {"HSE06": 1.39, "DD-r²SCAN": 1.49, "HISS": 1.98, "r²SCAN": 0.4}, "barrier_on_the_curves_eV": {"HSE06": 0.02, "DD-r²SCAN": 0.03, "r²SCAN": 0.06}, "Marcus's_barrier_eV": {"HSE06": 0.02, "DD-r²SCAN": 0.03, "HISS": 0.1, "r²SCAN": 0.06}, "emitted_light_eV": {"HSE06": 0.26, "DD-r²SCAN": 0.38, "HISS": 0.69}, "absorbed_light_that_frees_the_carrier_eV": {"HSE06": 2.5, "DD-r²SCAN": 2.58, "HISS": 3.22, "r²SCAN": 1.28}, "doubts_on_the_cross_section": "The coupling along the line is very weak, as it is where symmetry forbids it, so other vibrations, or a band just past the edge, may carry the capture.", "direct_multiphonon_cross_section_at_300_K_cm²": {"HSE06": 1.1e-19, "DD-r²SCAN": 6.5e-20, "HISS": 1.8e-20, "r²SCAN": 1.7e-20}, "its_range_among_the_hybrids_in_decades": 0.8, "in_HSE06": {"coupling_eV_per_u½Å": 0.0002, "coupling_taken_at": "Mn_Ti(-1)", "Sommerfeld_factor_at_300_K": 1.0, "coefficient_at_300_K_cm³_per_s": 1.3e-12, "cross_section_cm²": {"150 K": 1.5e-19, "450 K": 8.7e-20}, "its_activation_energy_near_300_K_eV": -0.01}}, "hole_capture": {"reaction": "Mn_Ti(-1) + h⁺ → Mn_Ti(0)", "centre": "attractive", "energy_released_eV": {"HSE06": 2.29, "DD-r²SCAN": 2.48, "HISS": 2.48, "r²SCAN": 2.13}, "Marcus's_barrier_eV": {"HSE06": 0.3, "DD-r²SCAN": 0.44, "HISS": 0.29, "r²SCAN": 0.48}, "emitted_light_eV": {"HSE06": 1.18, "DD-r²SCAN": 1.39, "HISS": 1.24, "r²SCAN": 1.24}, "its_width_at_0_K_eV": {"HSE06": 0.6, "DD-r²SCAN": 0.61, "HISS": 0.63, "r²SCAN": 0.56}, "absorbed_light_that_frees_the_carrier_eV": {"HSE06": 3.41, "DD-r²SCAN": 3.59, "HISS": 3.77}, "doubts_on_the_cross_section": "An attractive centre often captures much faster through its hydrogen-like states.", "direct_multiphonon_cross_section_at_300_K_cm²": {"HSE06": 1.3e-19, "DD-r²SCAN": 1e-20, "HISS": 1.1e-19, "r²SCAN": 2.9e-20}, "its_range_among_the_hybrids_in_decades": 1.1, "in_HSE06": {"coupling_eV_per_u½Å": 0.0019, "coupling_taken_at": "Mn_Ti(0)", "Sommerfeld_factor_at_300_K": 4.2, "coefficient_at_300_K_cm³_per_s": 1.2e-12, "cross_section_cm²": {"150 K": 1.2e-19, "450 K": 2.3e-19}, "its_activation_energy_near_300_K_eV": 0.03}}, "agreement_between_methods": {"the_level_lies": {"in the gap's upper half": "HSE06, DD-r²SCAN, HISS and r²SCAN"}, "the_lower_barrier_on_the_curves_is": {"the electron's": "HSE06, DD-r²SCAN, HISS and r²SCAN"}, "the_electron's_capture_is": {"inverted": "HSE06, DD-r²SCAN and HISS", "not inverted": "r²SCAN"}, "the_hole's_capture_is": {"inverted": "HSE06, DD-r²SCAN, HISS and r²SCAN"}, "range_of_λ_among_the_hybrids_as_percent_of_its_mean": 14}, "atoms_in_HSE06": {"orbital_that_takes_the_carrier": "By Löwdin's projections at x = 0.5 and one k-point, which can make like atoms differ, it has 49% on Mn1 (mostly d), 9% on O3 (mostly p), 9% on O5 (mostly p), 6% on O6 (mostly p) and 6% on O4 (mostly p), and 1% on the half of the atoms that is furthest from the defect.", "bonds_and_near_distances_that_change_most_Å_from_0_to_-1": ["O5–Mn1 1.901 → 2.053", "O3–Mn1 1.901 → 2.052", "O4–Mn1 1.901 → 1.991", "O6–Mn1 1.901 → 1.991", "Ti1–O3 2.000 → 1.912", "Ti2–O5 1.927 → 1.840"], "columns": "atom | place at x = 0, in Å from the defect's middle | move to x = 1, in Å | moments at x = 0 and 1, in μB | Bader charges likewise", "nearest_atoms": ["Mn1 | 0.00 0.00 0.00 | 0.00 0.00 -0.04 | 2.81 3.61 | 2.10 1.93", "O1 | 0.00 0.00 -1.89 | 0.00 0.00 -0.04 | 0.02 0.01 | -1.16 -1.20", "O2 | 0.00 0.00 1.89 | 0.00 0.00 -0.01 | 0.02 0.02 | -1.16 -1.21", "O3 | -1.87 0.00 0.36 | -0.13 0.00 0.07 | 0.02 0.05 | -1.17 -1.19", "O4 | 0.00 1.87 -0.36 | 0.00 0.09 -0.06 | 0.02 0.04 | -1.17 -1.20", "O5 | 1.87 0.00 0.36 | 0.13 0.00 0.07 | 0.02 0.05 | -1.17 -1.19", "O6 | 0.00 -1.87 -0.36 | 0.00 -0.09 -0.06 | 0.02 0.04 | -1.17 -1.20", "Ti1 | -1.89 0.00 2.36 | -0.01 0.00 -0.02 | 0.01 0.01 | 2.45 2.45", "Ti2 | 3.75 0.00 -0.03 | 0.03 0.00 0.03 | 0.01 0.03 | 2.45 2.43"]}, "curves_in_HSE06": {"columns": "x | Q in u½Å | the cell's energy in eV above its own minimum, of Mn_Ti(0) | of Mn_Ti(-1). Brackets mark a point that the curve leaves out, as one charge's electrons are changing their state there or before it, and a dash one that wasn't obtained.", "points": ["-1.54 | -2.55 | 2.623 | –", "-1.16 | -1.92 | 1.418 | –", "-0.78 | -1.29 | 0.615 | (2.170)", "-0.39 | -0.65 | 0.150 | 1.681", "0.00 | 0.00 | 0.000 | 0.885", "0.25 | 0.41 | 0.057 | 0.500", "0.50 | 0.83 | 0.224 | 0.223", "0.75 | 1.24 | 0.495 | 0.056", "1.00 | 1.65 | 0.863 | 0.000", "1.40 | 2.31 | 1.638 | 0.139", "1.83 | 3.02 | 2.694 | 0.598", "2.27 | 3.75 | (3.610) | 1.399", "2.73 | 4.52 | – | 2.600"]}, "host_crystal": {"primitive_cell_Å": ["-3.7775 0.0000 0.0000", "0.0000 -3.7775 0.0000", "1.8888 1.8888 4.7904"], "supercell_matrix": [[2, -1, 2], [1, -2, -2], [4, 1, 1]], "nearest_image_Å": 12.8, "means_over_directions_in_r²SCAN": {"optical_permittivity": 6.02, "static_permittivity": 47.8, "mean_longitudinal_optical_phonon_meV": 100}, "masses_of_one_band_and_valley_in_HSE06": {"electron": {"density_of_states": 0.86, "harmonic_mean": 0.61}, "hole": {"density_of_states": 1.5, "harmonic_mean": 1.4}}}, "run_times": ["HSE06 relaxation and search for lower electronic states in our DFT code, 3 runs (162 atoms): 27 to 44 s each on one H100.", "HSE06 in our DFT code: both charges' relaxations, the points of both curves, and the searches for lower electronic states (162 atoms): 236 s on one H100.", "HSE06 relaxation of the perfect supercell, and band edges in the primitive cell, in our DFT code (162 atoms): 15 s on one H100.", "HSE06 electron–phonon couplings with the band edges in our DFT code (162 atoms): 219 s on one H100.", "DD-r²SCAN in our DFT code: both charges' relaxations, the points of both curves, and the searches for lower electronic states (162 atoms): 287 s on one H100.", "DD-r²SCAN relaxation of the perfect supercell, and band edges in the primitive cell, in our DFT code (162 atoms): 18 s on one H100.", "HISS in our DFT code: both charges' relaxations, the points of both curves, and the searches for lower electronic states (162 atoms): 296 s on one H100.", "HISS relaxation of the perfect supercell, and band edges in the primitive cell, in our DFT code (162 atoms): 43 s on one H100.", "r²SCAN in our DFT code: both charges' relaxations, the points of both curves, and the searches for lower electronic states (162 atoms): 1,062 s on 32 vCPUs (Intel Xeon 6975P-C).", "r²SCAN relaxation of the perfect supercell, and band edges in the primitive cell, in our DFT code (162 atoms): 27 s on 32 vCPUs (AMD EPYC 9755)."]}